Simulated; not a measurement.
{"formula": "NaAgHgBr4", "space_group": "Imma", "property": "relaxed structure and formation energy", "method": {"name": "r²SCAN+rVV10", "program": "dft"}, "notes": ["A learned potential took the relaxation's first steps, and DFT finished it. No distortion of lower symmetry was looked for, except any that an order of spins or orbitals brings, so the crystal may be unstable against one.", "The values with spin–orbit coupling rest on a further run, with no atom moved. All the others leave it out.", "The hull is built from a list of measured and predicted phases of these elements, in the same method. Most of those were relaxed by a learned potential and then loosely by DFT, which in a few left the potential's cell as it was.", "In our tests the cohesive energies of 22 transition metals missed by 0.4 eV per atom on average, and a compound carries its elements' errors in proportion.", "A label such as Br1 counts that element's sites, in the structure's order.", "The formation energy is relative to bcc Na, fcc Ag, solid Hg and solid Br₂.", "Our list of phases has no other structure of this formula, so none was compared.", "r²SCAN+rVV10 puts Cu's and Ag's filled d levels too high, so such a compound's gap is typically 1 to 2 eV too narrow, and can close."], "values": {"formation_energy_eV_per_atom": -0.84, "energy_above_hull_meV_per_atom": 31, "cohesive_energy_eV_per_atom": 2.41, "band_gap_eV": 1.14, "gap_is_direct": true, "least_direct_gap_eV": 1.14, "density_g_per_cm3": 5.34, "volume_Å3_per_atom": 28.91, "magnetic_order": "none", "formation_energy_with_spin_orbit_eV_per_atom": -0.836, "band_gap_with_spin_orbit_eV": 1.13, "least_direct_gap_with_spin_orbit_eV": 1.13, "dimensions_of_bonding": 3, "is_polar": false, "nearest_neighbours_Å": {"Hg–Br": 2.65, "Ag–Br": 2.82, "Na–Br": 2.9}, "neighbours": {"Na": "6 Br (4 at 2.90 and 2 at 2.91 Å) [NaBr₆ octahedron, angles 87 to 93°]", "Ag": "6 Br (2 at 2.82 and 4 at 2.86 Å) [AgBr₆ octahedron]", "Hg": "4 Br (2 at 2.65 and 2 at 2.66 Å) [HgBr₄ tetrahedron, angles 108 to 115°]", "Br1": "1 Hg at 2.65 Å, 2 Ag at 2.86 Å and 1 Na at 2.91 Å", "Br2": "1 Hg at 2.66 Å, 1 Ag at 2.82 Å and 2 Na at 2.90 Å"}, "lowest_mixture_of_other_formulas": [{"formula": "HgBr2", "space_group": "Cmc2_1", "share_of_atoms": 0.429, "formation_energy_eV_per_atom": -0.542, "structure_is_from": "the Materials Project"}, {"formula": "AgBr", "space_group": "Fm-3m", "share_of_atoms": 0.286, "formation_energy_eV_per_atom": -0.436, "structure_is_from": "the Materials Project"}, {"formula": "NaBr", "space_group": "Fm-3m", "share_of_atoms": 0.286, "formation_energy_eV_per_atom": -1.8, "structure_is_from": "the Materials Project"}], "energy_above_that_mixture_meV_per_atom": 31}, "structure": {"cell": {"a": 8.292, "b": 8.41, "c": 11.608}, "sites": [["Na", "4a", 0, 0, 0], ["Ag", "4c", 0.25, 0.25, 0.25], ["Hg", "4e", 0, 0.25, 0.6276], ["Br", "8h", 0, 0.0157, 0.2505], ["Br", "8i", 0.2403, 0.25, 0.0068]], "relaxed_in": "r²SCAN+rVV10", "before_relaxation": {"source": "a calculated one from the Alexandria database", "space_group": "Imma", "cell": {"a": 8.457, "b": 8.512, "c": 11.957}, "sites": [["Na", "4a", 0, 0, 0], ["Ag", "4c", 0.25, 0.25, 0.25], ["Hg", "4e", 0, 0.25, 0.6258], ["Br", "8h", 0, 0.0155, 0.2498], ["Br", "8i", 0.2428, 0.25, 0.0087]]}}, "notes_on_the_results": {"notes": ["Through its 6 Br, Na shares edges with 2 Na and 4 Ag, and corners with 6 Hg. Through its 6 Br, Ag shares edges with 4 Na and 2 Ag, and corners with 6 Hg. Through its 4 Br, Hg shares corners with 6 Na and 6 Ag.", "No lower state came from starting with parallel or opposed spins.", "The band gap is direct, at Γ."], "on_the_method": {"known_error": "On compounds with a large volume per atom in our tests, it missed measured formation enthalpies by 0.06 eV per atom and volumes by 1.7% on average. Its competing phases and elements may have used any of our builds. Put on one zero, their energies agreed within 0.13 meV per atom in nine of ten, but about one magnetic run in fifty ended in another state."}}, "run_times": {"relaxation_and_ground_state": ["The learned potential PET-MAD, first guess at the structure, which DFT may not use (14 atoms): 11 s on 4 vCPUs (AMD EPYC).", "r²SCAN+rVV10 single point, 4 runs (14 atoms): from 11 s (16 k-points) to 27 s (3×3×3 k-mesh, spin-polarised) on 4 vCPUs (Intel Xeon), summing to 67 s.", "r²SCAN+rVV10 single point (14 atoms, 5×5×5 k-mesh): 10 s on 16 vCPUs (Intel Xeon).", "r²SCAN+rVV10 relaxation (14 atoms, 3×3×3 k-mesh, 7 steps): 19 s on 16 vCPUs (Intel Xeon).", "r²SCAN+rVV10 single point with band energies (14 atoms, 3×3×3 k-mesh, bands at 55 k-points): 12 s on 16 vCPUs (Intel Xeon).", "r²SCAN+rVV10 single point with band energies (14 atoms, 3×3×3 k-mesh, bands at 4 k-points): 14 s on 4 vCPUs (Intel Xeon).", "r²SCAN+rVV10+SOC single point with band energies (14 atoms, 16 k-points, bands at 9 k-points): 8 s on 16 vCPUs (Intel Xeon).", "Together these used 19 vCPU-minutes."]}}